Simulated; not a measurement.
{"formula": "ScAu2Sn", "space_group": "Cmcm", "property": "Mössbauer parameters", "of": {"nucleus": "197Au"}, "method": {"name": "r²SCAN", "program": "dft", "known_error": "Those of linear gold(I) were 11 to 38% too small, and those of square-planar gold(III) up to 1.9 mm/s off, most of all where the measured one is near zero."}, "notes": ["Spin–orbit coupling is left out, which can move the gradients at and beside Au and Sn. In our tests it moved some heavy elements' by next to nothing, and Bi's in Bi₂Se₃ by over half.", "The line was fitted to shifts from −1.47 to +2.45 mm/s, so one outside that range may be further off."], "values": {"sites": {"Au": {"isomer_shift_mm_per_s": null, "quadrupole_splitting_mm_per_s": 1.37, "Vzz_1e21_V_per_m2": 12.5, "asymmetry": 0.48, "Vzz_axis": "along a"}}}, "structure": {"cell": {"a": 3.615, "b": 12.615, "c": 7.16}, "sites": [["Sc", "4c", 0, 0.0328, 0.25], ["Au", "8f", 0, 0.3912, 0.0414], ["Sn", "4c", 0, 0.76, 0.25]], "relaxed_in": "r²SCAN", "starting_structure": "a calculated one from the Alexandria database"}, "ground_state": {"method": "r²SCAN", "program": "dft", "energy_above_hull_meV_per_atom": 84, "magnetic_order": "none"}, "notes_on_the_results": {"notes": ["The parameters are for atoms at rest. Velocities are for the γ ray of 77.3 keV. The splitting has the sign of eQVzz, for the ground level's tabulated quadrupole moment Q of +547 mb (Stone, IAEA, INDC(NDS)-0833, 2021).", "At Au the isomer shift comes out as +4.28 mm/s.", "By Löwdin's projections in the DFT code, Au's d orbitals hold 9.62 electrons, and dxy + dx²−y² − (dxz + dyz)/2 − dz² is −0.01, with z along the axis of Vzz. These counts move charge from anions to cations, so they compare only between sites with like neighbours, and to about 0.03 electron. A positive imbalance makes Vzz more positive, but uneven p orbitals, which aren't counted, often outweigh it.", "The isomer shift is against a source in Pt, from the density at the nucleus by a straight line that is fitted to the measured shifts of 12 sites. It misses those by nearly a fifth of their range, so the shift isn't given as a value."]}, "run_times": {"this_property": ["r²SCAN single point with electric field gradients (8 atoms, 2,700 k-points): 2.1 min on 4 vCPUs (Intel Xeon).", "r²SCAN single point with electric field gradients on a coarser k-mesh as a check (8 atoms, 1,260 k-points): 53 s on 4 vCPUs (Intel Xeon).", "r²SCAN single point (8 atoms, 540 k-points): 18 s on 4 vCPUs (AMD EPYC).", "Together these used 13 vCPU-minutes."]}}